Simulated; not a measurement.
{"formula": "CaSc2S4", "space_group": "Pnma", "property": "point defect", "of": {"defect": "Li on Ca's site"}, "method": {"name": "r²SCAN supercell at one k-point, searched from several starting structures in PBEsol, corrected for its size, and set against HSE06's band edges", "program": "VASP 6.6.1, with our DFT code for the band edges and the permittivity, and pydefect 0.10.1 for the correction", "known_error": "Twenty-four acceptors' levels were 0.26 eV from measured ones on average, and mostly too deep, and localised holes were up to 0.8 eV too deep; formation energies were 0.5 eV off for Schottky and Frenkel pairs, nearly all in halides, and a like calculation of neutral oxygen vacancies was 0.8 eV off."}, "notes": ["Charges from +1 to −1 were calculated, in a supercell of 84 atoms whose images lie 11.2 Å apart. There, at one mean-value k-point, away from Γ, VASP relaxed ten defect structures with PBEsol, and then, with r²SCAN, the best at each charge that the defect held. A relaxation stops, often at its first step in the second functional, once it is predicted to gain under 4 meV more in the first or 8 meV in the second, and that gain is counted. One that runs out of steps may have up to 50 meV left. The size correction (after Kumagai and Oba) uses a static permittivity of 17.9 to 20.0 by axis.", "Only the nearest neighbours are listed, so longer bonds may be left out.", "The remaining notes are on the crystal's structure and ground state.", "The gap in r²SCAN is typically 20 to 30% too narrow, by our tests."], "caution": "Some of these results are doubtful; see the notes after them.", "values": {"host_band_gap_eV": 2.27, "stable_charges": [0, -1], "further_charges_may_be_stable": true, "transition_levels": [{"charges": "0/-1", "above_valence_band_eV": 0.04, "below_conduction_band_eV": 2.23}], "formation_energy_with_fermi_level_at_valence_band_top_eV": {"+1": 2.01, "0": 1.46, "-1": 1.5}, "formation_energy_with_fermi_level_in_mid_gap_eV": 0.37, "growth_for_these_energies": {"favours_the_defect": "most", "chemical_potentials_from_elements_at_0_K_eV": {"Li": -2.6, "Ca": -4.95}, "in_equilibrium_with": ["elemental S", "solid Sc₂S₃ from the Materials Project", "solid LiScS₂ from the Materials Project"]}, "unpaired_electrons": {"0": 1, "-1": 0}}, "structure": {"cell": {"a": 11.541, "b": 3.735, "c": 13.491}, "sites": [["Ca", "4c", 0.2399, 0.25, 0.1668], ["Sc", "4c", 0.0574, 0.25, 0.3879], ["Sc", "4c", 0.0857, 0.25, 0.9033], ["S", "4c", 0.0916, 0.25, 0.5748], ["S", "4c", 0.298, 0.25, 0.831], ["S", "4c", 0.3747, 0.25, 0.533], ["S", "4c", 0.4668, 0.25, 0.285]], "relaxed_in": "r²SCAN", "starting_structure": "a measured one from the Crystallography Open Database"}, "ground_state": {"method": "r²SCAN", "program": "our DFT code", "energy_above_hull_meV_per_atom": 0, "magnetic_order": "none"}, "notes_on_the_results": {"notes": ["Aligned by the mean electrostatic potential, HSE06's valence-band top lies 0.33 eV below r²SCAN's, and its conduction-band bottom 0.28 eV above r²SCAN's, whose gap is 1.66 eV with the supercell's settings. Unless it is said below, a deep level stays put while those edges move, so its depth changes by that edge's shift.", "At the level (0/−1) the hole is localised on a single S (one with 1 Ca and 3 Sc neighbours), though it is at the point of spreading. Its energy is taken from the orbital that it empties, in the distorted cell with that orbital filled, since r²SCAN would spread it out, and moves with the valence-band top from r²SCAN to HSE06. In our tests holes that spread this far over their neighbours came out 0.2 to 0.3 eV too deep in a cell of the usual size. So this acceptor may really be shallow. It isn't known whether the defect can turn positive, since no starting structure put a second hole into the first one's distortion.", "At a charge of −1, it has 5 S at 2.51 to 2.98 Å, where Ca had 8 S at 2.91 to 3.22 Å (of which 3 S are now 3.59 to 3.97 Å away), and lies 0.8 Å off the site. At a charge of 0 the defect has the localised hole. 47% of its orbital is on one S, with 8% on another S nearby. The first S's 3 bonds to Sc, of 2.51 Å, lengthen by between 0.07 and 0.15 Å, and its bond to Ca, of 3.02 Å, lengthens by 0.29 Å.", "At a charge of +1 it or the atoms near it can rearrange, but the best such structure that was found misses being stable by 0.55 eV where it comes nearest: it has 6 S at 2.61 to 2.92 Å, where Ca had 8 S at 2.91 to 3.22 Å (of which 2 S are now 3.65 to 3.70 Å away), and lies 0.7 Å off the site, and 2 S atoms have moved 0.8 to 0.9 Å towards the defect's site, and two S have formed a bond of 2.11 Å.", "These further numbers aren't settled. The distortion that traps the hole costs 0.65 eV, so that its light would peak at 1.58 eV.", "With the Fermi level less than 0.77 eV below the conduction-band bottom its energy is below zero, so it would form until it had pushed the Fermi level back."]}, "run_times": {"this_property": ["Our DFT code, r²SCAN single point (28 atoms, 20 k-points): 19 s on 4 vCPUs (Intel Xeon 6975P-C).", "Our DFT code, HSE06 single point with band energies (28 atoms, 24 k-points, bands at 2 k-points): 3.5 min on 32 vCPUs (AMD EPYC).", "Our DFT code, r²SCAN single point with band energies (28 atoms, 48 k-points, bands at 4 k-points): 11 s on 16 vCPUs (AMD EPYC).", "Our DFT code, r²SCAN DFPT Γ-point phonons, permittivity and Born charges with their ground state (28 atoms, 24 k-points, further k-points of its own for the field's response): 3.0 min on 16 vCPUs (AMD EPYC).", "pydefect, finite-size charge corrections, 21 runs: 2 to 3 s each on 4 vCPUs (Intel Xeon), summing to 45 s.", "Its runs, timed or not, include those on the perfect crystal, and any on an element, but not those behind its hull of competing phases."]}}